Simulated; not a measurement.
{"formula": "NH4La(SO4)2", "space_group": "P2_1/m", "property": "dielectric response", "method": {"name": "r²SCAN perturbation theory, at 0 K", "program": "dft", "known_error": "In our tests against measurements, in r²SCAN, electronic permittivities of main-group and closed-shell compounds were typically 4% too high (65 crystals), but no tested crystal was molecular or hydrogen-bonded."}, "notes": ["Harmonic stretches of bonds to H lie several per cent above the real ones.", "The indices and the reflectance, at normal incidence, hold well below the gap and above the vibrations, and the polarisability is by Clausius and Mossotti's relation. A single permittivity is a mean over directions, and the single index and the reflectance follow from the mean electronic permittivity. The principal indices are listed lowest first, and the birefringence is their spread.", "Tensors have x along a and y in the plane of a and b, and a Born tensor is that of the atom at its site's listed position, with a row for each direction of the field. An element's sites are numbered in the structure's order.", "The listed frequencies are harmonic, at Γ and transverse, with each degenerate set given once, and a negative one is imaginary. Stability away from Γ wasn't calculated.", "The remaining notes are on the crystal's structure and ground state.", "The gap in r²SCAN is typically 20 to 30% too narrow, by our tests."], "caution": "Some of these results are doubtful; see the notes after them.", "values": {"static_permittivity": null, "electronic_permittivity": 2.7, "ionic_permittivity": null, "refractive_index": 1.64, "principal_refractive_indices": [1.624, 1.647, 1.657], "birefringence": 0.034, "reflectance_below_the_gap": 0.059, "electronic_polarisability_Å3_per_formula_unit": 15.3, "static_permittivity_tensor": null, "electronic_permittivity_tensor": [[2.66, 0, 0.05], [0, 2.71, 0], [0.05, 0, 2.72]], "born_charges_e": [{"site": "N", "mean": -0.58, "tensor": [[-0.8, 0, 0.01], [0, -0.48, 0], [0.03, 0, -0.46]]}, {"site": "H1", "mean": 0.4, "tensor": [[0.27, 0, 0], [0, 0.45, 0], [-0.03, 0, 0.49]]}, {"site": "H2", "mean": 0.55, "tensor": [[1.06, 0, -0.11], [0, 0.31, 0], [-0.17, 0, 0.3]]}, {"site": "H3", "mean": 0.48, "tensor": [[0.55, 0.07, 0.04], [0.04, 0.43, 0.03], [0.02, 0.01, 0.45]]}, {"site": "La", "mean": 4.43, "tensor": [[4.19, 0, 0.14], [0, 4.36, 0], [0.42, 0, 4.74]]}, {"site": "S1", "mean": 3.57, "tensor": [[3.06, 0, 0.15], [0, 3.86, 0], [0.67, 0, 3.79]]}, {"site": "S2", "mean": 4.08, "tensor": [[4.17, 0, 0.39], [0, 4.2, 0], [-0.43, 0, 3.88]]}, {"site": "O1", "mean": -1.65, "tensor": [[-1.37, 0, -0.86], [0, -1.01, 0], [-1.18, 0, -2.56]]}, {"site": "O2", "mean": -1.56, "tensor": [[-1.55, 0, 0.5], [0, -1.48, 0], [0.45, 0, -1.65]]}, {"site": "O3", "mean": -1.79, "tensor": [[-3.02, 0, 0.75], [0, -0.99, 0], [1.0, 0, -1.35]]}, {"site": "O4", "mean": -1.74, "tensor": [[-2.42, 0, -0.95], [0, -1.09, 0], [-0.74, 0, -1.69]]}, {"site": "O5", "mean": -1.57, "tensor": [[-1.35, -0.4, 0.01], [-0.41, -2.1, -0.38], [-0.09, -0.41, -1.27]]}, {"site": "O6", "mean": -1.77, "tensor": [[-0.99, -0.03, -0.05], [-0.07, -2.39, 1.13], [0.06, 1.0, -1.92]]}], "infrared_active_frequencies_cm-1": [-104, 47, 94, 98, 113, 119, 133, 140, 158, 164, 170, 182, 190, 203, 206, 216, 256, 323, 423, 430, 457, 459, 591, 592, 599, 616, 616, 637, 985, 1031, 1070, 1092, 1098, 1101, 1125, 1228, 1451, 1464, 1480, 1698, 1729, 3203, 3397, 3457, 3463], "permittivity_that_each_adds": null, "other_optical_frequencies_cm-1": [-94, 48, 78, 83, 88, 98, 113, 117, 134, 137, 139, 156, 162, 183, 190, 200, 212, 214, 227, 247, 320, 429, 441, 446, 453, 596, 607, 611, 620, 621, 639, 987, 1036, 1063, 1105, 1105, 1109, 1114, 1163, 1440, 1454, 1484, 1694, 1729, 3201, 3397, 3462, 3466], "highest_polar_longitudinal_frequency_cm-1": 3468}, "measured": ["Measured on NH4La(SO4)2 (phase not stated): refractive index 1.655 (least principal value)."], "structure": {"cell": {"a": 7.118, "b": 5.442, "c": 9.283, "beta": 98.46}, "sites": [["N", "2e", 0.1899, 0.25, 0.2043], ["H", "2e", 0.182, 0.25, 0.3134], ["H", "2e", 0.3306, 0.25, 0.1886], ["H", "4f", 0.1221, 0.0982, 0.1571], ["La", "2e", 0.2992, 0.25, 0.726], ["S", "2e", 0.6943, 0.25, 0.0702], ["S", "2e", 0.7768, 0.25, 0.5675], ["O", "2e", 0.566, 0.25, 0.9316], ["O", "2e", 0.5866, 0.25, 0.1972], ["O", "2e", 0.5962, 0.25, 0.6276], ["O", "2e", 0.9364, 0.25, 0.6894], ["O", "4f", 0.1852, 0.5268, 0.9178], ["O", "4f", 0.2127, 0.5267, 0.521]], "relaxed_in": "r²SCAN", "starting_structure": "a calculated one from the Materials Project"}, "ground_state": {"method": "r²SCAN", "program": "dft", "energy_above_hull_meV_per_atom": 0, "magnetic_order": "none"}, "notes_on_the_results": {"notes": ["The static permittivity is too unsure to count as a result. A vibration at Γ is imaginary, at 104i cm⁻¹, so in r²SCAN the crystal would distort, unless zero-point motion or heat holds it. The ions' response holds only at a minimum. Moving the atoms along the vibration at 104i cm⁻¹ would lower the space group to P2_1. From the electrons and the real vibrations alone, the static permittivity would be 22.1 along b, and from 8.37 to 9.83 in the plane of a and c, with a mean of 13.4. That leaves out a polar vibration that came out imaginary or at zero, so a real crystal's value may be far higher for a field along that vibration's dipole.", "The lowest optical vibration's kinetic energy is 56% H and 42% O, and the highest one's 92% H.", "By site, the lowest vibration's kinetic energy is 37% H3, 28% O6 and 19% H1.", "The structure's symmetry forbids piezoelectricity."]}, "run_times": {"this_property": ["r²SCAN DFPT Γ-point phonons, permittivity and Born charges with their ground state (32 atoms, 36 k-points, further k-points of its own for the field's response): 71 s on 16 vCPUs (AMD EPYC)."]}}